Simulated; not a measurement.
{"formula": "NaPN2", "space_group": "I-42d", "property": "Pockels effect", "method": {"name": "r²SCAN perturbation theory for χ⁽²⁾, the Raman tensors, the Born charges and the vibrations at Γ, in a clamped cell at 0 K and at low optical frequency", "program": "The DFT code for χ⁽²⁾, the Raman tensors and the refractive indices for the vibrations, the Born charges and the clamped permittivity for the crystal's structure, with our own scripts for combining those by Veithen, Gonze and Ghosez's formula", "known_error": "In our tests on ten bulk crystals with gaps over 1.5 eV in r²SCAN, a main entry was typically 16% from the measured one and 0.6 to 1.3 times it, but three or four times off against films of AlN and GaN, and other entries were rougher."}, "notes": ["r is in Voigt's notation, with x, y and z along a, b and c. Symmetry gives the entries that aren't listed, and all change sign in the inverted crystal.", "Each largest value is over all polarisations of the light and directions of the field. The field's sense, which isn't given, is the one that makes r positive, and its parts' signs follow that.", "A field E changes the refractive index n by −n³rE/2.", "A direction in square brackets is a lattice vector's.", "The remaining notes are on the crystal's structure and ground state.", "The measured crystal that matches it was made under high pressure, and may be only metastable at normal pressure.", "The gap in r²SCAN is typically 20 to 30% too narrow, by our tests."], "structure": {"cell": {"a": 4.959, "c": 6.983}, "sites": [["Na", "4a", 0, 0, 0], ["P", "4b", 0, 0, 0.5], ["N", "8d", 0.3741, 0.25, 0.125]], "relaxed_in": "r²SCAN", "starting_structure": "a measured one from the Crystallography Open Database"}, "values": {"largest_r_pm_per_V": 1.2, "largest_n3r_pm_per_V": 8.84, "largest_n3r_over_the_permittivity_along_the_field_pm_per_V": 1.12, "of_the_largest_r": {"light_polarised": "along [111]", "field": "at θ = 78° from z and φ = 45° from x", "electrons_part_pm_per_V": 1.19, "ions_part_pm_per_V": 0.01, "clamped_permittivity_along_the_field": 8.01, "vibrations_that_give_most": [{"frequency_cm-1": 565, "part_pm_per_V": 0.18, "kinetic_energy": "59% on P and 41% on N"}, {"frequency_cm-1": 761, "part_pm_per_V": -0.14, "kinetic_energy": "71% on P and 29% on N"}, {"frequency_cm-1": 267, "part_pm_per_V": -0.11, "kinetic_energy": "74% on Na, 15% on P and 11% on N"}]}, "r_pm_per_V": {"r41": -1.17, "r63": -0.49}, "electrons_parts_pm_per_V": {"r41": -1.1, "r63": -1.08}, "ions_parts_pm_per_V": {"r41": -0.07, "r63": 0.59}, "refractive_indices_for_light_polarised": {"across c": 1.955, "along c": 1.939}}, "ground_state": {"method": "r²SCAN", "program": "dft", "energy_above_hull_meV_per_atom": 0, "magnetic_order": "none"}, "notes_on_the_results": {"notes": ["The electrons' response keeps r²SCAN's own gap, which is about 5.3 eV on its k-mesh, though a mesh can miss the band edges. The cell is clamped, as above its acoustic resonances, so the part that a piezoelectric strain adds is left out.", "The product n³r is largest for about the same light and field as r.", "The ratio of n³r to the clamped permittivity along the field is largest for about the same light and field as r.", "The structure was relaxed with older ones. The vibrations and the Born charges have the older ones too."]}, "run_times": {"this_property": ["r²SCAN DFPT Γ-point phonons, permittivity and Born charges with their ground state (8 atoms, 5×5×5 k-mesh, further k-points of its own for the field's response): 13 s on 4 vCPUs (AMD EPYC 9R45).", "r²SCAN DFPT Raman tensors and χ⁽²⁾ with their ground state (8 atoms, 4×4×4 k-mesh, further k-points of its own for the field's response): 18 s on 16 vCPUs (Intel Xeon).", "Together these used 5.6 vCPU-minutes."]}}